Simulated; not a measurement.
{"formula": "La2O2(O2)", "space_group": "C2/m", "property": "point defect", "of": {"defect": "F on O's site", "site": ["O", "4i", 0.1533, 0, 0.8614]}, "method": {"name": "HSE06 supercell at one k-point, with the atoms held where r²SCAN left them after a search in PBEsol, and corrected for its size", "program": "VASP 6.6.1, with our DFT code for the band gap and the permittivities, and pydefect 0.10.1 for the correction", "known_error": "Twenty donors' levels were 0.13 eV from measured ones on average, but the eight deeper than 0.1 eV were 0.3 off and the worst 1.2."}, "notes": ["Charges from +1 to −1 were calculated, in a supercell of 54 atoms whose images lie 9.8 Å apart. There, at one mean-value k-point, away from Γ, VASP relaxed twelve defect structures with PBEsol, and then, with r²SCAN, the best at each charge that the defect held. A relaxation stops, often at its first step in the second functional, once it is predicted to gain under 4 meV more in the first or 8 meV in the second, and that gain is counted. One that runs out of steps may have up to 50 meV left. The size correction (after Kumagai and Oba) uses a static permittivity of 14.8 to 16.6 by axis. Of two sites it is on the one that is lowest at a charge of +1, by 0.47 eV in PBEsol. Its other charges were started only there, and on another site its levels may differ.", "Only the nearest neighbours are listed, so longer bonds may be left out.", "The remaining notes are on the crystal's structure and ground state.", "The gap in r²SCAN is typically 20 to 30% too narrow, by our tests."], "caution": "Some of these results are doubtful; see the notes after them.", "structure": {"cell": {"a": 6.811, "b": 4.126, "c": 6.684, "beta": 97.84}, "sites": [["La", "4i", 0.2009, 0, 0.2312], ["O", "4i", 0.1533, 0, 0.8614], ["O", "4i", 0.4271, 0, 0.5728]], "relaxed_in": "r²SCAN", "starting_structure": "a calculated one from the Open Quantum Materials Database"}, "values": {"host_band_gap_eV": 5.28, "stable_charges": null, "transition_levels": [{"charges": "+1/-1", "above_valence_band_eV": null, "below_conduction_band_eV": null}]}, "ground_state": {"method": "r²SCAN", "program": "our DFT code", "energy_above_hull_meV_per_atom": 0, "magnetic_order": "none"}, "notes_on_the_results": {"notes": ["VASP then ran HSE06 on four of the defect's structures and on the perfect cell, with the atoms held. Those are the states that were stable in r²SCAN or might become so, and the hybrid hasn't tested any other charge. The valence-band top is the perfect cell's highest level, moved by r²SCAN's step from its k-point to the true top, and the gap of 5.3 eV is HSE06's by our DFT code.", "The study in r²SCAN has these doubts. At a charge of +1, but for the move of the valence-band top to HSE06's, holes are bound hardly more deeply than in the perfect crystal, if at all, and may lie on the host. So that charge isn't counted. Whether a charge more positive than −1 is stable isn't known, since that turns on an energy that this method can't give. The hybrid ran only on its structures, so a level beside a charge of +1 isn't settled here either.", "As the Fermi level rises through the gap, the defect's charge seems to go from +1 to −1. (+1/−1) isn't settled, and came out 2.03 eV above the valence-band top and 3.25 eV below the conduction-band bottom. It takes more than one electron at once (negative U), and there the charge 0 lies 0.30 eV higher.", "Counting from the valence-band top, the study from r²SCAN's energies, in the same gap, has (+1/−1) at 1.91 eV. Not all of that study's levels are settled.", "At a charge of +1, it has 4 La at 2.50 to 2.59 Å and 6 O at 2.76 to 3.00 Å, where O had 4 La at 2.41 to 2.45 Å and 6 O at 2.86 to 3.09 Å. At a charge of −1, it has 4 La at 2.39 to 2.60 Å and 4 O at 2.58 to 2.90 Å, where O had 4 La at 2.41 to 2.45 Å and 3 O at 2.86 to 2.96 Å, and lies 0.3 Å off the site.", "At a charge of −1, HSE06 leaves a force of 0.7 eV/Å, net of any in the perfect cell, on an atom, so that state might gain up to some tenths of an eV by relaxing.", "Much of the conduction-band bottom lies on La, whose 4f levels r²SCAN misplaces, so the defect's levels are less sure than usual.", "HSE06 often makes so wide a gap too narrow, by a few tenths of an eV or, in the widest, by over 2 eV, so levels may lie further from one edge or both than is given, and one just inside the true gap may be missed."]}, "run_times": {"this_property": ["Our DFT code, r²SCAN single point (6 atoms, 108 k-points): 2 s on 4 vCPUs (AMD EPYC 9R45).", "Our DFT code, HSE06 single point with band energies (6 atoms, 64 k-points, bands at 7 k-points): 46 s on 16 vCPUs (AMD EPYC).", "Our DFT code, r²SCAN single point with band energies (6 atoms, 243 k-points, bands at 4 k-points): 5 s on 4 vCPUs (AMD EPYC 9R45).", "Our DFT code, r²SCAN DFPT Γ-point phonons, permittivity and Born charges with their ground state (6 atoms, 108 k-points, further k-points of its own for the field's response): 23 s on 4 vCPUs (Intel Xeon 6975P-C).", "pydefect, finite-size charge corrections, 25 runs: 2 to 3 s each on 4 vCPUs, summing to 70 s.", "Its runs, timed or not, include those on the perfect crystal, and the semilocal search for the defect's structures."]}}